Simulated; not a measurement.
{"series": "Core levels after a step on Ge(100)-(2×1), with one H on each dimer atom: a precursor of Al binds at Ge–H and loses Me as CH₄", "what_changes": "the rest of the precursor", "about": "These values are gathered from the members' own records, and the series may have further members that aren't given here. A pair of members is compared in the methods that have both. The methods disagree on it if two put it in opposite orders, each by more than any stated margin, and it's otherwise too close to tell if one is within that margin. Signs are counted likewise. A percentage is null where the mean size is within the margin. Agreement between methods doesn't show that they're right.", "quantities": [{"quantity": "Al 2p3/2 binding energy from the clean face's vacuum level, in eV", "methods_and_checks": ["Plane-wave PAW DFT in VASP 6.6.1, as the difference of total energies with and without a core hole, corrected on a surface for the hole's periodic images. Each functional takes the same structure, which r²SCAN+rVV10 in our DFT code relaxed, mostly from a learned potential's proposal. Each element's binding energies are tied to one measured line, so the functionals' agreement on their size shows little, and it's their changes between members that test them. The runs have a frozen core, and on our test molecules r²SCAN's 2p shifts of Al, Si, P and S were on average 6 to 7% larger than all-electron PySCF's, by up to 0.6 eV, and some metals' were off by as large a share or more. A small shift whose initial- and final-state parts nearly cancel can be off by a larger one. A member with unlike atoms of an element gives the sort that its note names. Unless the quantity names an element, that atom can be of another element from one member to the next, as the one that binds comes first. Outside metals each face has its own zero, its vacuum level, so a change of binding energy between faces includes that of their potentials, and spectra wouldn't show it as it stands. Members can differ in their site and coverage, and their own records have the known errors."], "members": [{"member": "AlMe₂(OiPr) monomer", "note": "2p3/2 of Al in C4H10AlO, bonded to O and C, and to Ge of the surface; its sort is unchecked against measurements", "r²SCAN": 78.13, "HSE06": 78.13, "PBEsol": 78.04}, {"member": "AlMe₃ monomer", "note": "2p3/2 of Al in C2H6Al, bonded to 2 C, and to Ge of the surface; its sort is unchecked against measurements", "r²SCAN": 78.02, "HSE06": 78.02, "PBEsol": 77.94}], "agreement": {"margin": 0.1, "all methods": {"on_each_member's_sign": {"agree": 2, "disagree": 0}, "on_each_pair's_order": {"agree": 0, "disagree": 0, "too_close_to_tell": 1}}, "HSE06 against r²SCAN": {"on_each_member's_sign": {"agree": 2, "disagree": 0}, "on_each_pair's_order": {"agree": 1, "disagree": 0}, "mean_difference": 0.0, "mean_absolute_difference_as_percent_of_the_mean_size": 0.0, "mean_absolute_difference_in_changes_between_members_as_percent_of_their_mean_size": 0.0}, "PBEsol against r²SCAN": {"on_each_member's_sign": {"agree": 2, "disagree": 0}, "on_each_pair's_order": {"agree": 0, "disagree": 0, "too_close_to_tell": 1}, "mean_difference": -0.085, "mean_absolute_difference_as_percent_of_the_mean_size": 0.1, "mean_absolute_difference_in_changes_between_members_as_percent_of_their_mean_size": 9.1}}}, {"quantity": "C 1s binding energy from the clean face's vacuum level, in eV", "methods_and_checks": ["Plane-wave PAW DFT in VASP 6.6.1, as the difference of total energies with and without a core hole, corrected on a surface for the hole's periodic images. Each functional takes the same structure, which r²SCAN+rVV10 in our DFT code relaxed, mostly from a learned potential's proposal. Each element's binding energies are tied to one measured line, so the functionals' agreement on their size shows little, and it's their changes between members that test them. The runs have a frozen core, and on our test molecules r²SCAN's 2p shifts of Al, Si, P and S were on average 6 to 7% larger than all-electron PySCF's, by up to 0.6 eV, and some metals' were off by as large a share or more. A small shift whose initial- and final-state parts nearly cancel can be off by a larger one. A member with unlike atoms of an element gives the sort that its note names. Unless the quantity names an element, that atom can be of another element from one member to the next, as the one that binds comes first. Outside metals each face has its own zero, its vacuum level, so a change of binding energy between faces includes that of their potentials, and spectra wouldn't show it as it stands. Members can differ in their site and coverage, and their own records have the known errors."], "members": [{"member": "AlMe₂(OiPr) monomer", "note": "1s of C in C4H10AlO, bonded to 3 H and Al; its sort is unchecked against measurements", "r²SCAN": 288.36, "HSE06": 288.38, "PBEsol": 288.41}, {"member": "AlMe₃ monomer", "note": "1s of C in C2H6Al, bonded to 3 H and Al; its sort is unchecked against measurements", "r²SCAN": 288.53, "HSE06": 288.55, "PBEsol": 288.58}], "agreement": {"margin": 0.1, "all methods": {"on_each_member's_sign": {"agree": 2, "disagree": 0}, "on_each_pair's_order": {"agree": 1, "disagree": 0}}, "HSE06 against r²SCAN": {"on_each_member's_sign": {"agree": 2, "disagree": 0}, "on_each_pair's_order": {"agree": 1, "disagree": 0}, "mean_difference": 0.02, "mean_absolute_difference_as_percent_of_the_mean_size": 0.0, "mean_absolute_difference_in_changes_between_members_as_percent_of_their_mean_size": 0.0}, "PBEsol against r²SCAN": {"on_each_member's_sign": {"agree": 2, "disagree": 0}, "on_each_pair's_order": {"agree": 1, "disagree": 0}, "mean_difference": 0.05, "mean_absolute_difference_as_percent_of_the_mean_size": 0.0, "mean_absolute_difference_in_changes_between_members_as_percent_of_their_mean_size": 0.0}}}, {"quantity": "shift from the substrate's own line, of a surface atom that the species has changed, in eV", "methods_and_checks": ["Plane-wave PAW DFT in VASP 6.6.1, as the difference of total energies with and without a core hole, corrected on a surface for the hole's periodic images. Each functional takes the same structure, which r²SCAN+rVV10 in our DFT code relaxed, mostly from a learned potential's proposal. Each element's binding energies are tied to one measured line, so the functionals' agreement on their size shows little, and it's their changes between members that test them. The runs have a frozen core, and on our test molecules r²SCAN's 2p shifts of Al, Si, P and S were on average 6 to 7% larger than all-electron PySCF's, by up to 0.6 eV, and some metals' were off by as large a share or more. A small shift whose initial- and final-state parts nearly cancel can be off by a larger one. A member with unlike atoms of an element gives the sort that its note names. Unless the quantity names an element, that atom can be of another element from one member to the next, as the one that binds comes first. Outside metals each face has its own zero, its vacuum level, so a change of binding energy between faces includes that of their potentials, and spectra wouldn't show it as it stands. Members can differ in their site and coverage, and their own records have the known errors."], "members": [{"member": "AlMe₂(OiPr) monomer", "note": "3d5/2 of surface Ge bonded to 3 Ge, and to Al of the species; its sort is unchecked against measurements", "r²SCAN": -0.21, "HSE06": -0.18, "PBEsol": -0.2}, {"member": "AlMe₃ monomer", "note": "3d5/2 of surface Ge bonded to 3 Ge, and to Al of the species; its sort is unchecked against measurements", "r²SCAN": -0.25, "HSE06": -0.23, "PBEsol": -0.23}], "agreement": {"margin": 0.1, "all methods": {"on_each_member's_sign": {"agree": 2, "disagree": 0}, "on_each_pair's_order": {"agree": 0, "disagree": 0, "too_close_to_tell": 1}}, "HSE06 against r²SCAN": {"on_each_member's_sign": {"agree": 2, "disagree": 0}, "on_each_pair's_order": {"agree": 0, "disagree": 0, "too_close_to_tell": 1}, "mean_difference": 0.025, "mean_absolute_difference_as_percent_of_the_mean_size": 10.9, "mean_absolute_difference_in_changes_between_members_as_percent_of_their_mean_size": null}, "PBEsol against r²SCAN": {"on_each_member's_sign": {"agree": 2, "disagree": 0}, "on_each_pair's_order": {"agree": 0, "disagree": 0, "too_close_to_tell": 1}, "mean_difference": 0.015, "mean_absolute_difference_as_percent_of_the_mean_size": 6.5, "mean_absolute_difference_in_changes_between_members_as_percent_of_their_mean_size": null}}}]}